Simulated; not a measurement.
{"formula": "Fe4OF7", "space_group": "Cm", "property": "relaxed structure and formation energy", "method": {"name": "r²SCAN+U (U = 2.5 eV on Fe)", "program": "dft", "known_error": "On oxides and halides with a U in our tests, it missed measured formation enthalpies by 0.03 eV per atom and volumes by 1% on average. Its competing phases and elements may have used any of our builds. Put on one zero, their energies agreed within 0.13 meV per atom in nine of ten, but about one magnetic run in fifty ended in another state."}, "notes": ["A learned potential took the relaxation's first steps, and DFT finished it. No distortion of lower symmetry was looked for, except any that an order of spins or orbitals brings, so the crystal may be unstable against one.", "The hull is built from a list of measured and predicted phases of these elements, in the same method. Most of those were relaxed by a learned potential and then loosely by DFT, which in a few left the potential's cell as it was.", "The energies of the metals with a U, and of O₂, F₂ and Cl₂, each have a shift that is fitted to measured formation enthalpies.", "In our tests on fluorides of Cr and Co, the method favoured the metal's higher valence by about 0.2 eV per metal atom, which bears on the energy above the hull.", "A label such as Fe1 counts that element's sites, in the structure's order.", "The formation energy is relative to Fe's fitted energy, O₂'s fitted energy and F₂'s fitted energy.", "In our tests on five chlorides and bromides, the gap in r²SCAN with a U was up to 1.5 eV too narrow. We have tested no fluoride, whose gap may be several eV too narrow.", "r²SCAN+U can choose the wrong magnetic order, or give one to a crystal that really has none."], "caution": "Some of these results are doubtful; see the notes after them.", "values": {"formation_energy_eV_per_atom": -2.401, "energy_above_hull_meV_per_atom": 32, "band_gap_eV": 1.11, "gap_is_direct": false, "least_direct_gap_eV": 1.55, "density_g_per_cm3": 4.28, "volume_Å3_per_atom": 12.03, "magnetic_order": "ferrimagnetic", "kind_of_order_is_decided_in_this_method": true, "net_moment_μB_per_formula_unit": 1.0, "dimensions_of_bonding": 3, "is_polar": true, "nearest_neighbours_Å": {"Fe–O": 1.82, "Fe–F": 1.94}, "neighbours": {"Fe1, Fe5 and Fe6": "1 O at 1.82 to 1.96 Å and 5 F at 2.00 to 2.14 Å [FeOF₅ octahedron, uneven bonds, angles 76 to 103°]", "Fe2 and Fe3": "6 F at 1.94 to 2.15 Å [FeF₆ octahedron, uneven bonds, angles 75 to 106°]", "Fe4": "1 O at 1.83 Å and 5 F (2 at 1.98, 2 at 1.99 and 1 at 2.22 Å) [FeOF₅ octahedron, uneven bonds, angles 82 to 98°]", "O1 and O2": "3 Fe at 1.82 to 1.96 Å", "F1, F2, F3 and F4": "3 Fe at 1.94 to 2.11 Å", "F5": "3 Fe (2 at 2.12 and 1 at 2.22 Å)", "F6, F7, F8, F9 and F10": "3 Fe at 1.98 to 2.15 Å"}, "shortest_distances_of_other_pairs_Å": {"Fe–Fe": 3.03}, "lowest_mixture_of_other_formulas": [{"formula": "FeF2", "space_group": "P4_2/mnm", "share_of_atoms": 0.75, "formation_energy_eV_per_atom": -2.537, "structure_is_from": "the Materials Project"}, {"formula": "Fe2O3", "space_group": "R-3c", "share_of_atoms": 0.139, "formation_energy_eV_per_atom": -1.703, "structure_is_from": "the Materials Project"}, {"formula": "FeF3", "space_group": "R-3c", "share_of_atoms": 0.111, "formation_energy_eV_per_atom": -2.638, "structure_is_from": "the Materials Project"}], "energy_above_that_mixture_meV_per_atom": 32}, "structure": {"cell": {"a": 9.497, "b": 6.361, "c": 10.515, "beta": 114.6}, "sites": [["Fe", "2a", 0, 0, 0], ["Fe", "2a", 0.2376, 0, 0.5123], ["Fe", "2a", 0.4843, 0, 0.0168], ["Fe", "2a", 0.7475, 0, 0.4999], ["Fe", "4b", 0.1122, 0.2429, 0.7695], ["Fe", "4b", 0.3621, 0.2621, 0.2681], ["O", "2a", 0.0723, 0, 0.8645], ["O", "2a", 0.8169, 0, 0.3616], ["F", "2a", 0.1704, 0, 0.6627], ["F", "2a", 0.3087, 0, 0.3628], ["F", "2a", 0.4109, 0, 0.1703], ["F", "2a", 0.5533, 0, 0.8633], ["F", "2a", 0.6591, 0, 0.6654], ["F", "2a", 0.9252, 0, 0.1574], ["F", "4b", 0.095, 0.2694, 0.4203], ["F", "4b", 0.1333, 0.24, 0.1085], ["F", "4b", 0.3461, 0.2678, 0.9208], ["F", "4b", 0.3805, 0.2655, 0.6093]], "relaxed_in": "r²SCAN+U (U = 2.5 eV on Fe)", "before_relaxation": {"source": "a calculated one from the Alexandria database", "space_group": "Cm", "cell": {"a": 9.66, "b": 6.464, "c": 10.666, "beta": 114.61}, "sites": [["Fe", "2a", 0, 0, 0], ["Fe", "2a", 0.2385, 0, 0.5112], ["Fe", "2a", 0.486, 0, 0.0142], ["Fe", "2a", 0.749, 0, 0.4996], ["Fe", "4b", 0.1137, 0.2439, 0.7675], ["Fe", "4b", 0.3636, 0.259, 0.2661], ["O", "2a", 0.0733, 0, 0.8648], ["O", "2a", 0.8196, 0, 0.3621], ["F", "2a", 0.1711, 0, 0.6629], ["F", "2a", 0.3115, 0, 0.3624], ["F", "2a", 0.4111, 0, 0.1675], ["F", "2a", 0.5569, 0, 0.8604], ["F", "2a", 0.6605, 0, 0.6627], ["F", "2a", 0.9237, 0, 0.1538], ["F", "4b", 0.0991, 0.2691, 0.4198], ["F", "4b", 0.1318, 0.2403, 0.1062], ["F", "4b", 0.349, 0.2669, 0.9183], ["F", "4b", 0.3804, 0.2652, 0.608]]}}, "notes_on_the_results": {"notes": ["Through their 1 O and 5 F, Fe1 and Fe4 to Fe6 each share edges with 2 Fe, and corners with 8 Fe (Fe–O/F–Fe 122 to 137°). Through their 6 F, Fe2 and Fe3 each share edges with 2 Fe, and corners with 8 Fe (Fe–F–Fe 122 to 133°).", "Another structure of this formula, one from the Materials Project in space group P1, lies 6 meV per atom above the crystal.", "Occupations of the d shells' natural orbitals, out of 1 for each spin, with U = 2.5 eV on Fe: Fe1, majority 1.00, 0.99 × 4 and minority 0.25, 0.16 × 2, 0.14, 0.05; Fe2, majority 1.00 × 4, 0.99 and minority 0.98, 0.10, 0.05, 0.03 × 2; Fe3, majority 1.00 × 4, 0.99 and minority 0.99, 0.10, 0.06, 0.03 × 2; Fe4, majority 1.00 × 2, 0.99 × 3 and minority 0.25, 0.17, 0.15, 0.14, 0.05. Other sites are left out.", "The electrons with a U may settle in several states, and this is the lowest that a search found in this cell.", "The band gap runs from the top of the valence bands at the zone-boundary point k = (0, 0, 0.5) in the majority spin to the bottom of the conduction bands at Γ in the other. The least direct gap within one spin lies at the zone-boundary point k = (0.5, 0.5, 0). Here k is in the reciprocal axes of the conventional cell."]}, "run_times": {"relaxation_and_ground_state": ["The learned potential PET-OMat, first guess at the structure, which DFT may not use (24 atoms): 7 s on 4 vCPUs (Intel Xeon).", "r²SCAN+U single point, 67 runs (spin-polarised): from 20 s (24 atoms, 60 k-points, light settings) to 2.0 min (48 atoms, 72 k-points) on 16 vCPUs (AMD EPYC), summing to 42 min.", "r²SCAN+U single point, 3 runs (24 atoms, light settings): from 21 s to 32 s (both of those: 24 k-points, spin-polarised) on 4 vCPUs (AMD EPYC), summing to 84 s.", "r²SCAN+U search for the lowest filling of the orbitals, 2 runs (24 atoms, 15 k-points, spin-polarised, light settings): 69 s to 28 min each on 4 vCPUs (AMD EPYC).", "r²SCAN+U relaxation, 5 runs (spin-polarised): from 49 s (24 atoms, 48 k-points, 8 steps) to 83 s (24 atoms, 60 k-points, 7 steps) on 16 vCPUs (AMD EPYC), summing to 5.4 min.", "r²SCAN+U single point with band energies, 2 runs (24 atoms, 144 k-points, spin-polarised): 54 s (bands at 51 k-points) and 62 s (bands at 79 k-points) on 16 vCPUs (AMD EPYC).", "Together these used 15 vCPU-hours."]}}